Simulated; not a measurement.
{"formula": "Hf2MoMn3", "space_group": "R-3m", "property": "magnetic ground state among collinear orders", "method": {"name": "r²SCAN", "program": "dft", "known_error": "On metals of V to Ni other than oxides and halides in our tests, it told rightly whether a magnet has a net moment or is an antiferromagnet in 82 of 96, made strong magnets' net moments 14% too large on average, and gave moments to 13 of 22 that have no magnetic order. Its competing phases and elements may have used any of our builds. Put on one zero, their energies agreed within 0.13 meV per atom in nine of ten, but about one magnetic run in fifty ended in another state."}, "notes": ["The moments are spins alone, and a site's is that within a sphere whose radius is about 0.4 of its atom's shortest bond.", "The values with spin–orbit coupling rest on a further run, with no atom moved and the spins started along c. All the others leave it out.", "The polarisation is averaged over about 0.1 eV.", "Moments that are too large can reverse the polarisation's sign, as they do in iron.", "In our tests r²SCAN made most magnetic metals' net moments too large, a few by over half. A weak moment can be several times too large, and even a large one may not be real."], "caution": "Some of these results are doubtful; see the notes after them.", "structure": {"cell": {"a": 5.187, "c": 12.015}, "sites": [["Hf", "6c", 0, 0, 0.3747], ["Mo", "3a", 0, 0, 0], ["Mn", "9d", 0.5, 0, 0.5]], "relaxed_in": "r²SCAN", "starting_structure": "a calculated one from the Alexandria database"}, "values": {"magnetic_order": "ferrimagnetic", "kind_of_order_is_decided_in_this_method": true, "net_moment_μB_per_formula_unit": 3.91, "magnetisation_T": 0.49, "site_moments_μB": {"Hf": -0.48, "Mo": -0.64, "Mn": 2.17}, "spin_polarisation_at_fermi_level_percent": 11, "with_spin_orbit": {"sizes_of_spin_moments_μB": {"Hf": 0.47, "Mo": 0.63, "Mn": 2.17}, "net_spin_moment_μB_per_formula_unit": 3.98}, "without_it_on_the_same_k_points": {"sizes_of_spin_moments_μB": {"Hf": 0.48, "Mo": 0.63, "Mn": 2.17}, "net_spin_moment_μB_per_formula_unit": 3.95}, "list_of_orders": [{"order": "parallel spins on Mn with Mo opposed", "energy_meV_per_magnetic_atom": 0}, {"order": "spins opposed in none of the Mn–Mn pairs at 2.59 Å and half at 4.28 Å", "energy_meV_per_magnetic_atom": 30}, {"order": "spins opposed in 1/3 of the Mn–Mn pairs at 2.59 Å and 2/3 at 4.28 Å", "energy_meV_per_magnetic_atom": 57}, {"order": "spins opposed in 2/3 of the Mn–Mn pairs at 2.59 Å and 1/3 at 4.28 Å", "energy_meV_per_magnetic_atom": 69}]}, "ground_state": {"method": "r²SCAN", "program": "dft", "energy_above_hull_meV_per_atom": 65}, "notes_on_the_results": {"notes": ["By their coarse meshes of k-points, the list's energies can be several meV off.", "This is the lowest state found from 16 collinear starts. The list's distances and energies, per Mn, are from rougher runs with fewer k-points, on the structure relaxed from parallel spins. With the two compared states relaxed and with the full k-points, the best other state whose large spins aren't parallel (spins opposed in 2/3 of the pairs at 2.59 Å and 1/3 at 4.28 Å) lies 23 meV per Mn higher. The list leaves out further states, from +79 up.", "The best other state, which lay at +69 meV per Mn in the rougher runs, has relaxed into a structure that differs from the ground state's by a strain of up to 5.1%. A start with parallel spins that is relaxed from there reaches no clearly lower form."]}}